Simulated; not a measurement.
{"formula": "Ca2Au2Al3", "space_group": "C2/m", "property": "electric field gradients and quadrupole couplings", "method": {"name": "r²SCAN", "program": "dft", "known_error": "These runs use's own PAW data, which differ from the ground state's."}, "notes": ["The gradients are for atoms at rest. Vzz is the tensor's principal value of largest size. A coupling is the size of eQVzz/h, for the isotope's tabulated quadrupole moment Q (Stone, IAEA, INDC(NDS)-0833, 2021). A site's number counts its element's sites in the structure's order.", "Spin–orbit coupling is left out, which can move the gradients at and beside Au. In our tests it moved some heavy elements' by next to nothing, and Bi's in Bi₂Se₃ by over half."], "caution": "Some of these results are doubtful; see the notes after them.", "values": {"sites": {"Ca": {"Vzz_1e21_V_per_m2": -2.21, "asymmetry": 0.68, "isotope": "43Ca", "quadrupole_coupling_size_MHz": 2.18, "highest_NQR_line_MHz": 0.445}, "Au": {"Vzz_1e21_V_per_m2": -10.9, "asymmetry": 0.33, "Vzz_axis": "along b", "isotope": "197Au", "quadrupole_coupling_size_MHz": 144, "highest_NQR_line_MHz": 73.5}, "Al1": {"Vzz_1e21_V_per_m2": -1.52, "asymmetry": 0.93, "isotope": "27Al", "quadrupole_coupling_size_MHz": 5.4, "highest_NQR_line_MHz": 1.44}, "Al2": {"Vzz_1e21_V_per_m2": 1.86, "asymmetry": 0.4, "isotope": "27Al", "quadrupole_coupling_size_MHz": 6.58, "highest_NQR_line_MHz": 1.92}}}, "structure": {"cell": {"a": 10.718, "b": 4.313, "c": 7.151, "beta": 117.61}, "sites": [["Ca", "4i", 0.3546, 0, 0.2232], ["Au", "4i", 0.3625, 0, 0.7792], ["Al", "2a", 0, 0, 0], ["Al", "4i", 0.1271, 0, 0.4359]], "relaxed_in": "r²SCAN", "starting_structure": "a calculated one from the Alexandria database"}, "ground_state": {"method": "r²SCAN", "program": "dft", "energy_above_hull_meV_per_atom": 67, "magnetic_order": "none"}, "notes_on_the_results": {"notes": ["By Löwdin's projections in the DFT code, Au's d orbitals hold 9.56 electrons, and dxy + dx²−y² − (dxz + dyz)/2 − dz² is +0.03, with z along the axis of Vzz. These counts move charge from anions to cations, so they compare only between sites with like neighbours, and to about 0.03 electron. A positive imbalance makes Vzz more positive, but uneven p orbitals, which aren't counted, often outweigh it.", "The gradient at Au is less sure than the known error says. Those of linear gold(I) were 11 to 38% too small, and those of square-planar gold(III) up to 1.9 mm/s off, most of all where the measured one is near zero.", "At Ca, Al1 and Al2, a coarser mesh of k-points may change the gradient by up to a quarter, or by 0.04 × 10²¹ V/m² where it is small.", "Where the asymmetry is near 1, Vzz's sign and axis say little."]}, "run_times": {"this_property": ["r²SCAN single point with electric field gradients (7 atoms, 2,800 k-points): 82 s on 4 vCPUs (Intel Xeon).", "r²SCAN single point with electric field gradients on a coarser k-mesh as a check (7 atoms, 1,323 k-points): 50 s on 4 vCPUs (Intel Xeon).", "r²SCAN single point (7 atoms, 672 k-points): 10 s on 16 vCPUs (AMD EPYC).", "Together these used 11 vCPU-minutes."]}}